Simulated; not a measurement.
{"formula": "NiAl2GeO6", "space_group": "R3", "property": "altermagnetism and spin splitting", "method": {"name": "r²SCAN+U (U = 2.4 eV on Ni)", "program": "dft", "known_error": "Its classing of a given order agreed with a second analysis for all 137 antiferromagnets in our tests, so it is as sure as the calculated order and structure."}, "notes": ["These values belong to the calculated collinear order, which may well not be the real one, and another order would have others.", "The remaining notes are on the crystal's structure and ground state.", "In our tests on oxides of divalent Mn or Ni, the gap in r²SCAN with a U was mostly too narrow, by up to 1.8 eV.", "r²SCAN+U can choose the wrong magnetic order, or give one to a crystal that really has none."], "caution": "The crystal's structure or ground state is in some doubt; see the notes after the results.", "structure": {"cell": {"a": 4.86, "c": 13.235}, "sites": [["Ni", "3a", 0, 0, 0], ["Al", "3a", 0, 0, 0.2059], ["Al", "3a", 0, 0, 0.7067], ["Ge", "3a", 0, 0, 0.5058], ["O", "9b", 0.0178, 0.3467, 0.7765], ["O", "9b", 0.0537, 0.6948, 0.2709]], "relaxed_in": "r²SCAN+U (U = 2.4 eV on Ni)", "starting_structure": "a calculated one from the Alexandria database"}, "values": {"is_altermagnet": false, "largest_spin_moment_within_a_sphere_μB": 1.68}, "ground_state": {"method": "r²SCAN+U", "program": "dft", "energy_above_hull_meV_per_atom": 38, "magnetic_order": "antiferromagnetic", "kind_of_order_is_decided_in_this_method": false}, "notes_on_the_results": {"notes": ["In the calculated order, spins are parallel out to 4.86 Å, and opposed in all of the Ni–Ni pairs at 5.23 Å and in all at 7.14 Å. The real crystal's pattern can be another.", "It isn't an altermagnet, since a translation takes one spin's atoms to the other's, which makes the two spins' bands the same at every k-point. None of the orders that were searched is one.", "The remaining notes are on the crystal's structure and ground state.", "The magnetic order is undecided, since the lowest states are too close to rank with confidence.", "The gap depends on the order: in r²SCAN+U and on the same k-points, another state, with a net moment of 2.0 μB per formula unit, has a gap that is 0.21 eV narrower."]}}